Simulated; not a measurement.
{"material": "amorphous SiO₂/largely crystalline HfO₂ with an oxide layer of 50% Dy and 50% La", "family": "dipole layers between amorphous silica and largely crystalline hafnia", "design": {"dopant": "La", "codopant": "Dy", "share": 50}, "added_cations_1e14_per_cm2": {"Dy": 3.63, "La": 3.63}, "method": "Learned potentials made this structure. NEP89 quenched the two films, and PET-MAD relaxed them, and then, with every mass set to 25 u, melted the middle of the stack at 5000 K, held it at 3200 K for 4.5 ps, cooled it to 1400 K in 9 ps and then to 100 K, and relaxed it. r²SCAN in our DFT code at 500 eV (PAW, Γ point, dipole correction) then relaxed it for up to 12 steps, towards 0.12 eV/Å. Atoms tagged 0 stayed where the potentials put them, and those tagged 2 moved as one body. The undoped stacks' and crystalline oxides' values were calculated beforehand in our DFT code, with the same PAW files. A threshold shift is the vacuum step of a blank, which is the same stack with a layer of HfO₂, less this stack's. The learned potential is poor for open 4f shells, so it melted Y in place of Dy, and only the DFT relaxation tells the two apart. There Dy is trivalent, with its 4f electrons held in the core, so their levels are left out of the gap.", "check_against_measurements": "This method missed its check: for six elements, differences between mean shifts were 0.32 V off, where 0.25 was allowed and predicting no change gives 0.44. That supports a large change's direction, and not its size. The other quantities are unchecked. Measured with Dy alone, in other stacks: about −0.25 V from a 1 nm cap, of which an unknown share reached the interface (Van Elshocht et al., Journal of Vacuum Science and Technology B 27, 209, 2009).", "limits": "There is no silicon channel, gate metal or fixed charge, and the layer was put at the interface by hand. The potentials have no explicit long-range electrostatics. PET-MAD's energies favour large dipoles more than r²SCAN's do, so it probably exaggerates differences between layers. The slab's free faces can set its gap. The melt's height is fixed by an assumed volume for each oxide, which the added thickness mostly repeats.", "note": "This is one small glass. Its step scatters from glass to glass by 0.6 to 1.2 V, depending on the layer, so only the mean of many is a prediction. A state's shares are as our DFT code divides it among the atoms, and another division would give other shares.", "caution": "Some of these results are doubtful; see the notes after them.", "zero_of_the_shifts": "The blank only adds HfO₂ to HfO₂, which should shift nothing, yet its vacuum step lies 0.26 ± 0.05 V from that of the stack with no layer, for an unknown cause. So the zero of these shifts is unsure by about that much, and those from the blank were mostly more negative than the measured ones.", "threshold_shift_of_all_cells_V": {"mean": -0.479, "standard_error": 0.073, "cells": 128, "mean_from_the_stack_with_no_layer": -0.215}, "r2SCAN": {"vacuum_step_hafnia_less_silica_eV": -0.668, "slab_gap_eV": 4.096, "highest_filled_state_shares": {"O": 0.95, "Si": 0.0, "Hf": 0.04, "La": 0.0, "Dy": 0.0}, "lowest_empty_state_shares": {"O": 0.54, "Si": 0.03, "Hf": 0.08, "La": 0.29, "Dy": 0.06}, "threshold_shift_V": -1.027, "largest_force_left_eV_per_angstrom": 0.784, "dopants": {"Dy": {"effective_coordination_number": 5.0, "oxygen_bond_angstrom": 2.257, "share_of_its_oxygens_on_Si": 0.4, "share_of_its_oxygens_on_Hf": 0.65}, "La": {"effective_coordination_number": 5.49, "oxygen_bond_angstrom": 2.436, "share_of_its_oxygens_on_Si": 0.55, "share_of_its_oxygens_on_Hf": 0.6}}, "Si_O_Si_bridges": 41, "oxygens_on_one_Si": 14, "O_O_bonds": 0}, "structure_from_the_learned_potentials": {"cell_angstrom": [10.5, 10.5, 29.0], "elements": "O O O O O Si Si O O O O O O O Si O O Si O O O Si Si Si Si O O Si O O O Si O Si O O O O O O O Si O O O Si O Si O O Si Si O O Si O Si O O Si Si O O O Si O Si O O Si O Si O O O O Hf Hf O Hf Hf O O O O O O O O Hf O O Hf Hf O Hf O Hf Hf O O O Hf O Hf Hf O Hf O Hf O O O O Hf O Hf Hf O Hf O Hf O Hf O O O O O O O O O O O O O O O Hf Hf Hf O O La Dy O O O La Dy O O O La Dy La O O O O Dy O O", "tags": "00010000110000011110000101110100111110010010011010111110110100111001111021121221221111122221212221111121122211212212122211121112221211222121211211111111111111111111", "positions_angstrom": [[8.595, 2.858, 5.073], [7.49, 2.323, 7.383], [4.572, 2.184, 7.668], [6.191, 4.152, 9.696], [8.938, 7.068, 8.324], [7.246, 3.088, 5.974], [4.482, 1.883, 6.078], [7.182, 4.684, 6.257], [5.08, 10.318, 14.808], [3.599, 4.792, 9.616], [0.291, 10.341, 7.738], [3.583, 8.041, 5.621], [9.866, 8.601, 6.032], [5.073, 6.066, 6.185], [10.054, 2.414, 5.675], [10.394, 4.827, 11.851], [6.461, 4.269, 17.086], [4.581, 1.382, 9.112], [4.523, 2.41, 10.374], [5.875, 2.416, 5.394], [7.478, 7.368, 6.223], [3.532, 6.531, 6.225], [8.811, 2.454, 8.305], [4.876, 3.804, 16.808], [6.568, 6.095, 6.76], [8.735, 3.71, 9.319], [5.796, 0.292, 9.294], [6.246, 3.633, 12.837], [2.935, 6.519, 7.746], [2.297, 5.801, 12.361], [10.207, 0.818, 5.337], [3.209, 9.513, 6.209], [3.211, 0.593, 9.535], [1.029, 10.195, 13.744], [7.971, 0.645, 15.591], [5.824, 9.99, 11.847], [9.019, 1.149, 9.233], [2.65, 5.409, 5.412], [6.499, 6.269, 8.381], [7.606, 3.688, 11.812], [4.184, 0.282, 5.833], [2.167, 3.931, 5.952], [1.249, 5.738, 9.745], [8.343, 9.506, 7.85], [10.048, 2.59, 7.285], [7.606, 7.002, 9.334], [5.954, 2.129, 13.255], [9.527, 10.202, 8.747], [7.937, 5.952, 10.532], [0.786, 3.398, 5.249], [4.744, 4.019, 10.404], [5.813, 9.471, 10.32], [9.792, 9.299, 10.038], [1.829, 9.05, 10.278], [0.998, 5.869, 11.392], [2.064, 4.099, 7.587], [3.092, 9.478, 9.397], [1.321, 4.856, 18.878], [1.741, 9.798, 5.613], [7.664, 4.353, 10.319], [8.673, 8.107, 7.055], [3.147, 9.31, 7.811], [0.298, 7.358, 11.559], [4.383, 8.731, 10.03], [0.441, 8.874, 11.088], [3.262, 2.797, 5.548], [2.335, 5.307, 8.658], [6.996, 8.372, 9.982], [9.695, 3.106, 14.393], [0.72, 2.594, 14.691], [0.184, 9.837, 12.38], [0.245, 10.005, 6.147], [3.983, 2.774, 23.86], [4.294, 1.059, 18.73], [9.443, 4.616, 17.675], [1.542, 2.774, 23.921], [9.594, 0.913, 19.687], [2.691, 4.523, 23.495], [9.191, 8.023, 21.906], [4.62, 0.354, 16.777], [0.102, 6.272, 22.396], [9.232, 9.778, 23.857], [5.372, 9.763, 20.351], [5.183, 6.189, 20.206], [4.818, 2.29, 16.324], [2.863, 6.884, 19.443], [6.454, 0.325, 17.711], [9.231, 2.778, 23.859], [6.79, 2.775, 23.914], [2.69, 1.023, 23.494], [6.471, 1.026, 22.095], [9.215, 7.95, 18.079], [7.937, 4.525, 23.488], [3.064, 4.76, 19.774], [1.541, 9.772, 23.919], [0.104, 2.775, 22.39], [9.194, 1.031, 21.903], [2.866, 5.502, 14.286], [6.319, 0.941, 19.64], [7.971, 10.055, 19.787], [1.617, 6.545, 15.381], [10.294, 2.778, 20.298], [2.69, 8.022, 23.496], [4.351, 8.719, 17.428], [9.979, 4.656, 19.579], [5.352, 6.276, 22.386], [6.467, 4.526, 22.097], [7.938, 8.024, 23.488], [4.271, 4.236, 18.275], [0.82, 0.126, 16.962], [3.943, 1.026, 21.909], [2.808, 9.416, 19.88], [6.791, 6.276, 23.912], [3.984, 9.778, 23.866], [1.314, 8.181, 19.479], [3.942, 8.029, 21.909], [4.581, 8.128, 19.401], [7.94, 1.026, 23.486], [1.219, 1.024, 22.105], [0.106, 9.773, 22.39], [10.492, 6.632, 20.238], [2.805, 1.03, 19.987], [2.698, 0.131, 16.285], [5.353, 2.775, 22.387], [1.823, 3.744, 14.524], [8.112, 5.81, 19.816], [2.613, 2.923, 20.314], [1.217, 4.526, 22.109], [1.543, 6.273, 23.927], [3.986, 6.276, 23.863], [10.484, 9.585, 20.314], [6.791, 9.776, 23.914], [1.124, 0.9, 18.833], [6.692, 8.035, 18.683], [9.188, 4.531, 21.904], [3.939, 4.529, 21.906], [9.232, 6.274, 23.868], [5.627, 2.728, 20.342], [1.219, 8.019, 22.107], [7.818, 9.407, 17.375], [5.352, 9.776, 22.391], [8.39, 7.786, 19.889], [7.964, 2.199, 19.091], [6.468, 8.026, 22.097], [7.295, 10.078, 13.965], [6.432, 4.527, 19.426], [6.77, 4.663, 13.954], [2.505, 9.547, 13.626], [9.39, 0.272, 17.704], [6.302, 6.362, 15.588], [10.263, 6.458, 16.666], [4.3, 4.757, 15.651], [4.97, 4.317, 12.006], [0.302, 9.715, 15.097], [8.453, 2.566, 16.65], [9.006, 4.874, 13.429], [4.068, 0.76, 13.035], [1.228, 8.531, 17.499], [7.268, 8.509, 15.701], [0.488, 1.984, 16.185], [4.221, 7.047, 14.581], [2.884, 8.405, 15.671], [8.838, 6.166, 15.142], [1.255, 1.338, 13.717]]}, "structure_after_r2SCAN": {"cell_angstrom": [10.5, 10.5, 29.0], "elements": "O O O O O Si Si O O O O O O O Si O O Si O O O Si Si Si Si O O Si O O O Si O Si O O O O O O O Si O O O Si O Si O O Si Si O O Si O Si O O Si Si O O O Si O Si O O Si O Si O O O O Hf Hf O Hf Hf O O O O O O O O Hf O O Hf Hf O Hf O Hf Hf O O O Hf O Hf Hf O Hf O Hf O O O O Hf O Hf Hf O Hf O Hf O Hf O O O O O O O O O O O O O O O Hf Hf Hf O O La Dy O O O La Dy O O O La Dy La O O O O Dy O O", "tags": "00010000110000011110000101110100111110010010011010111110110100111001111021121221221111122221212221111121122211212212122211121112221211222121211211111111111111111111", "positions_angstrom": [[8.595, 2.858, 5.073], [7.49, 2.323, 7.383], [4.572, 2.184, 7.668], [6.195, 4.182, 9.661], [8.938, 7.068, 8.324], [7.246, 3.088, 5.974], [4.482, 1.883, 6.078], [7.182, 4.684, 6.257], [5.026, 10.638, 14.816], [3.577, 4.803, 9.62], [0.291, 10.341, 7.738], [3.583, 8.041, 5.621], [9.866, 8.601, 6.032], [5.073, 6.066, 6.185], [10.054, 2.414, 5.675], [10.529, 4.794, 11.809], [6.512, 4.498, 16.85], [4.569, 1.379, 9.106], [4.542, 2.436, 10.329], [5.875, 2.416, 5.394], [7.478, 7.368, 6.223], [3.532, 6.531, 6.225], [8.811, 2.454, 8.305], [4.927, 4.046, 16.587], [6.568, 6.095, 6.76], [8.746, 3.73, 9.286], [5.773, 0.278, 9.172], [6.274, 3.825, 12.794], [2.935, 6.519, 7.746], [2.369, 5.983, 12.21], [10.207, 0.818, 5.337], [3.209, 9.513, 6.209], [3.178, 0.618, 9.477], [1.027, 10.51, 13.58], [8.198, 0.846, 15.431], [6.102, 10.025, 11.689], [9.015, 1.15, 9.236], [2.65, 5.409, 5.412], [6.499, 6.269, 8.381], [7.625, 3.717, 11.778], [4.184, 0.282, 5.833], [2.167, 3.931, 5.952], [1.214, 5.803, 9.671], [8.343, 9.506, 7.85], [10.048, 2.59, 7.285], [7.613, 6.994, 9.319], [5.973, 2.385, 13.392], [9.527, 10.202, 8.747], [7.97, 5.952, 10.536], [0.786, 3.398, 5.249], [4.745, 4.029, 10.369], [5.852, 9.488, 10.226], [9.777, 9.283, 10.022], [1.829, 8.989, 10.224], [1.027, 5.909, 11.313], [2.064, 4.099, 7.587], [3.104, 9.498, 9.404], [1.419, 5.168, 18.622], [1.741, 9.798, 5.613], [7.665, 4.356, 10.277], [8.673, 8.107, 7.055], [3.147, 9.31, 7.811], [0.226, 7.354, 11.547], [4.394, 8.764, 10.042], [0.451, 8.87, 11.046], [3.262, 2.797, 5.548], [2.335, 5.307, 8.658], [7.008, 8.361, 9.886], [9.773, 3.756, 14.356], [0.682, 2.959, 14.518], [0.237, 9.878, 12.288], [0.245, 10.005, 6.147], [4.113, 3.122, 23.632], [4.414, 1.451, 18.597], [9.48, 4.981, 17.469], [1.672, 3.121, 23.693], [9.715, 1.276, 19.51], [2.821, 4.871, 23.267], [9.321, 8.37, 21.678], [4.693, 0.504, 16.805], [0.233, 6.62, 22.168], [9.362, 10.126, 23.629], [5.485, 10.113, 20.13], [5.288, 6.477, 19.997], [4.774, 2.528, 16.132], [2.954, 7.202, 19.285], [6.572, 0.655, 17.518], [9.361, 3.125, 23.631], [6.92, 3.123, 23.686], [2.82, 1.37, 23.266], [6.601, 1.373, 21.868], [9.219, 8.332, 17.776], [8.067, 4.872, 23.26], [3.145, 5.076, 19.547], [1.672, 10.119, 23.692], [0.234, 3.122, 22.163], [9.324, 1.379, 21.675], [2.916, 5.804, 14.157], [6.456, 1.291, 19.457], [8.079, 10.42, 19.637], [1.626, 6.844, 15.171], [10.404, 3.138, 20.077], [2.82, 8.369, 23.269], [4.339, 9.016, 17.286], [10.091, 5.019, 19.37], [5.482, 6.623, 22.158], [6.597, 4.873, 21.869], [8.068, 8.372, 23.261], [4.322, 4.545, 18.023], [0.904, 0.466, 16.817], [4.073, 1.373, 21.681], [2.92, 9.772, 19.704], [6.921, 6.623, 23.684], [4.114, 10.125, 23.638], [1.436, 8.522, 19.3], [4.072, 8.377, 21.682], [4.683, 8.425, 19.288], [8.07, 1.373, 23.258], [1.349, 1.372, 21.877], [0.236, 10.12, 22.162], [10.635, 6.969, 20.004], [2.903, 1.383, 19.834], [2.788, 0.584, 16.119], [5.483, 3.122, 22.16], [2.05, 3.815, 14.344], [8.227, 6.178, 19.603], [2.692, 3.271, 20.159], [1.347, 4.873, 21.881], [1.674, 6.62, 23.699], [4.116, 6.623, 23.635], [10.61, 9.945, 20.09], [6.921, 10.123, 23.686], [1.254, 1.269, 18.645], [6.694, 8.311, 18.553], [9.318, 4.879, 21.676], [4.069, 4.877, 21.679], [9.362, 6.622, 23.64], [5.76, 3.092, 20.123], [1.349, 8.367, 21.88], [7.988, 9.869, 16.974], [5.482, 10.124, 22.163], [8.41, 8.177, 19.62], [8.076, 2.557, 18.893], [6.598, 8.374, 21.87], [7.084, 10.5, 13.712], [6.552, 4.874, 19.199], [6.808, 5.003, 13.759], [2.601, 10.14, 13.508], [9.514, 0.659, 17.545], [6.319, 6.712, 15.409], [10.268, 6.804, 16.456], [4.385, 4.956, 15.369], [4.966, 4.39, 11.955], [0.476, 9.932, 14.978], [8.543, 2.906, 16.464], [8.971, 5.372, 13.148], [3.761, 1.728, 13.861], [1.336, 8.906, 17.321], [7.236, 8.825, 15.468], [0.502, 2.312, 15.996], [4.198, 7.348, 14.423], [2.86, 8.797, 15.412], [8.828, 6.572, 14.925], [0.921, 1.659, 13.498]]}, "notes_on_the_results": {"known_limit": "Where our DFT code holds a lanthanide's 4f shell in the core, it uses pslibrary's PAW files with an added f projector. That projector was set by agreement with VASP, so a repeat in VASP isn't wholly independent. "}, "run_times": ["melt and quench of 2 cells with the learned potential PET-MAD, 64 runs (164 atoms): 2,774 to 5,912 s each on 4 vCPUs (AMD EPYC, Intel Xeon).", "r²SCAN relaxation in our DFT code, 128 runs (164 atoms): 111 to 2,070 s each on 16 vCPUs (AMD EPYC, Intel Xeon).", "HSE06 single point in our DFT code, 4 runs (164 atoms): 469 to 1,177 s each on 16 vCPUs (AMD EPYC, Intel Xeon)."]}